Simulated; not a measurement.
{"formula": "DyAsSe", "space_group": "Pnma", "property": "optical response and colour of a metal", "method": {"name": "r²SCAN", "program": "our DFT code", "known_error": "In our tests on 21 metals, its reflectance near 633 nm missed the measured one by 4 percentage points in the median, but by 19 to 28 in copper, TiN and AuAl₂, and in an earlier test by 38 in VN."}, "notes": ["The spectrum is that of independent particles, without local fields or spin–orbit coupling. The free electrons' damping isn't calculated, but taken as 0.1 eV. The transitions between bands are smeared by 0.1 eV, and their lifetimes, which would smooth peaks and dips, are left out.", "A reflectance is a flat surface's at normal incidence, and the colour is that of its mirror reflection in daylight. They and ε are means over polarisations. The film is free-standing and has that mean ε, and the sunlight is AM1.5G. The sphere is far smaller than the wavelength, and a value for a range is a mean over photon energy. The dip is the lowest clear local minimum from 390 to 750 nm, and its place is only rough.", "The 4f electrons of Dy are held in the core, so every transition from or to them is missing.", "The remaining notes are on the crystal's structure and ground state.", "Dy is calculated as trivalent, with its 4f electrons held in the core, so their moment and levels are left out. Its PAW file is pslibrary's, regenerated with an added f projector that was set by agreement with VASP."], "caution": "Some of these results are doubtful; see the notes after them.", "structure": {"cell": {"a": 17.468, "b": 3.886, "c": 3.929}, "sites": [["Dy", "4c", 0.1397, 0.25, 0.234], ["As", "4c", 0.0018, 0.25, 0.7123], ["Se", "4c", 0.3125, 0.25, 0.2364]], "relaxed_in": "r²SCAN", "starting_structure": "a calculated one from the Materials Project"}, "values": {"unscreened_plasma_energy_of_free_electrons_eV": null, "polarisation_of_plasmon_and_onset": "none, as they are those of the mean ε", "lowest_plasmon_eV": null, "interband_onset_eV": null, "reflectance_percent": {"450 nm": 33, "550 nm": 44, "633 nm": 48, "650 nm": 48}, "permittivity_at_633_nm": {"ε1": 4.4, "ε2": 17}, "dip_in_reflectance": {"wavelength_nm": 420, "reflectance_percent": 31}, "interband_ε2": {"0.5 eV": 17, "0.75 eV": 21, "1 eV": 15, "1.25 eV": 17, "1.5 eV": 17, "2 eV": 16, "3 eV": 6.5, "5 eV": 10}, "colour_CIELAB": {"L*": 72, "a*": -2, "b*": 11, "C*": 12}, "sunlight_absorbed_by_an_opaque_piece_percent": 56, "daylight_through_a_10_nm_film_percent": 35, "width_of_hyperbolic_range_eV": 0.0, "absorption_of_a_small_sphere_in_water_um2_per_um3": {"400 to 700 nm": 14, "700 to 1350 nm": 3.3}, "mean_interband_ε2_from_800_to_2500_nm": 18}, "ground_state": {"method": "r²SCAN", "program": "our DFT code", "energy_above_hull_meV_per_atom": 0, "magnetic_order_without_4f_moments": "none"}, "notes_on_the_results": {"notes": ["In this method it is a semimetal, whose few free carriers depend on how the Fermi level is smeared. Their plasma energy comes out about 0.4 eV (0.1 along a, 0.6 along b and 0.3 along c), which is too rough to count as a value, and the plasmon gets none either.", "Up to 8 eV, the mean ε₂ of the transitions between bands has local peaks of 19 at 1.8 eV and 13 at 5.4 eV. It is already over 1 at 0.3 eV, the lowest energy that is looked at, so no onset is given.", "At 633 nm, by axis, ε is 10 + 5.0i along a, −3.6 + 20i along b and 6.5 + 26i along c. Depending on the polarisation, it reflects 31% along a, 57% along b and 55% along c, a contrast of 27 points by the unrounded values.", "Between 0.5 and 5 eV, a small sphere of it in water absorbs with its most prominent peak at 2.68 eV, where its cross-section for each volume is 20 μm² per μm³ and ε is 1.0 + 7.1i for the polarisation that absorbs most. By 5 eV that cross-section has risen further, to 35. The sphere's plasmon needs ε₁ near −3.5 and a small ε₂.", "From 1.85 eV to 2.70 eV, ε₁ is negative for one polarisation and positive for another, and that is the widest of several such stretches. But to count as hyperbolic it has to be larger in size than ε₂ in both, and no such range is 0.05 eV wide. Within that stretch it comes nearest at 2.12 eV, where ε is 9.9 + 4.7i along a, −3.9 + 15i along b and 3.8 + 20i along c.", "The remaining notes are on the crystal's structure and ground state.", "The ground state's bands, in r²SCAN, touch or overlap only slightly, and that functional can close a real gap."]}, "run_times": {"this_property": ["Our DFT code, r²SCAN single point with independent-particle optics (12 atoms, 128 k-points, 96 empty bands): 40 min on 4 vCPUs (AMD EPYC)."]}}